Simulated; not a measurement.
{"formula": "BaO2", "space_group": "I4/mmm", "property": "point defect", "of": {"defect": "O vacancy"}, "method": {"name": "r²SCAN supercell at one k-point, searched from several starting structures in PBEsol, corrected for its size, and set against HSE06's band edges", "program": "VASP 6.6.1, with our DFT code for the band edges and the permittivity, and pydefect 0.10.1 for the correction", "known_error": "Seven anion vacancies' levels were 0.6 eV from measured ones on average; formation energies were 0.5 eV off for Schottky and Frenkel pairs, nearly all in halides, and a like calculation of neutral oxygen vacancies was 0.8 eV off."}, "notes": ["Charges from +2 to −2 were calculated, in a supercell of 48 atoms whose images lie 10.3 Å apart. There, at one mean-value k-point, away from Γ, VASP relaxed seven defect structures with PBEsol, and then, with r²SCAN, the best at each charge that the defect held. A relaxation stops, often at its first step in the second functional, once it is predicted to gain under 4 meV more in the first or 8 meV in the second, and that gain is counted. One that runs out of steps may have up to 50 meV left. The size correction (after Kumagai and Oba) uses a static permittivity of 13.0 to 14.5 by axis.", "The remaining notes are on the crystal's structure and ground state.", "The gap in r²SCAN is typically 20 to 30% too narrow, by our tests."], "caution": "Some of these results are doubtful; see the notes after them.", "values": {"stable_charges": null, "transition_levels": null, "formation_energy_with_fermi_level_at_valence_band_top_eV": null, "formation_energy_with_fermi_level_in_mid_gap_eV": null}, "structure": {"cell": {"a": 3.81, "c": 6.858}, "sites": [["Ba", "2a", 0, 0, 0], ["O", "4e", 0, 0, 0.3921]], "relaxed_in": "r²SCAN", "starting_structure": "a measured one from the Crystallography Open Database"}, "ground_state": {"method": "r²SCAN", "program": "our DFT code", "energy_above_hull_meV_per_atom": 0, "magnetic_order": "none"}, "notes_on_the_results": {"notes": ["The band edges are HSE06's, by our DFT code, 3.8 eV apart. Aligned by the mean electrostatic potential, HSE06's valence-band top lies 0.83 eV below r²SCAN's, and its conduction-band bottom 0.38 eV above r²SCAN's, whose gap is 2.61 eV with the supercell's settings. Unless it is said below, a deep level stays put while those edges move, so its depth changes by that edge's shift.", "The defect's levels aren't settled, since at a charge of −2 a run didn't finish or didn't settle.", "The study goes on without counting those runs of the defect, so none of the numbers below is settled. That leaves no calculated state at a charge of −2, though one there may be stable. It may lie far lower, so any formation energy below may be far too high, and any charge beyond those that were calculated is a guess. The states that are counted give no level in the gap.", "At a charge of 0, its nearest O (at first 1.48 Å away) moves about 0.45 Å inwards.", "Formation energy, not settled: 0.06 eV with the Fermi level in mid-gap (0.06 eV at the valence-band top and 0.06 eV at the conduction-band bottom), with a chemical potential, counted from the element at 0 K, of −0.74 eV for O, in equilibrium with solid BaO from the Materials Project. By these energies the crystal can't form from O₂ at 1000 K and 1 bar (−1.10 eV for O), so the growth that needs the least of that gas is taken, whether or not it is the best.", "At a charge of −2 at least one starting structure didn't settle, or rearranged the whole cell, and is left out.", "The remaining notes are on the crystal's structure and ground state.", "Learned potentials relaxed some other structures of this formula and put them higher, and DFT didn't calculate them, so one may still be lower."]}, "run_times": {"this_property": ["Our DFT code, r²SCAN single point (3 atoms, 200 k-points): 3 s on 4 vCPUs (Intel Xeon).", "Our DFT code, HSE06 single point with band energies (3 atoms, 6×6×6 k-mesh, bands at 1 k-point): 5 s on 16 vCPUs (AMD EPYC).", "Our DFT code, r²SCAN single point with band energies (3 atoms, 432 k-points, bands at 4 k-points): 2 s on 4 vCPUs (AMD EPYC).", "Our DFT code, r²SCAN DFPT Γ-point phonons, permittivity and Born charges with their ground state (3 atoms, 7×7×7 k-mesh, 7×7×7 k-mesh for the density and further k-points of its own for the field's response): 7 s on 4 vCPUs (AMD EPYC).", "pydefect, finite-size charge corrections, 6 runs: 2 to 3 s each on 4 vCPUs (AMD EPYC), summing to 14 s.", "Its runs, timed or not, include those on the perfect crystal, and any on an element, but not those behind its hull of competing phases."]}}